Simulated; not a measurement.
{"series": "A free film of Hf0.5Zr0.5O2 with faces that come from the fluorite cube's {111}, 5 layers of cations thick, at its crystal's own lattice, with 1 × (HCl taken up) on each face of the cell", "what_changes": "the phase and its face", "about": "These values are gathered from the members' own records, and the series may have further members that aren't given here. A pair of members is compared in the methods that have both. The methods disagree on it if two put it in opposite orders, each by more than any stated margin, and it's otherwise too close to tell if one is within that margin. Signs are counted likewise. A percentage is null where the mean size is within the margin. Agreement between methods doesn't show that they're right.", "quantities": [{"quantity": "the mean surface energy of its two faces, against free HCl at 0 K, in J/m²", "methods_and_checks": ["Single points, in VASP unless another code is named, on r²SCAN+rVV10 structures that the learned potential PET-MAD searched, at 0 K with static nuclei. One-shot HSE06 is HSE06's energy and levels on r²SCAN+rVV10's orbitals, without self-consistency. It hasn't been checked against measurements. A search with twice the effort, from another seed, found a lower form, by over 0.02 J/m², in 3 of 34 films with an ending or moved ions that keep their phase. The largest gain was 0.09 J/m², or 8% of their mean surface energy. The records give the forms so found, but a film with no such start may have missed as much."], "members": [{"member": "monoclinic (P2₁/c), (-111)", "r²SCAN+rVV10": 0.63, "r²SCAN": 0.48, "PBEsol": 0.449, "LDA": 0.528, "one-shot HSE06": 0.431}, {"member": "monoclinic (P2₁/c), (111)", "r²SCAN+rVV10": 0.969, "r²SCAN": 0.792, "PBEsol": 0.746, "LDA": 0.87, "one-shot HSE06": 0.717}, {"member": "polar orthorhombic (Pca2₁), (111)", "note": "Its faces have over 11 μC/cm² of uncancelled charge."}, {"member": "tetragonal (P4₂/nmc), (101)", "note": "The bare film that its change counts from is only metastable, 0.03 J/m² over one that has left the phase, in r²SCAN+rVV10.", "r²SCAN+rVV10": 0.743, "r²SCAN": 0.56, "PBEsol": 0.534, "LDA": 0.657, "one-shot HSE06": 0.492}], "agreement": {"margin": 0.02, "all methods": {"on_each_member's_sign": {"agree": 3, "disagree": 0}, "on_each_pair's_order": {"agree": 3, "disagree": 0}}, "r²SCAN against r²SCAN+rVV10": {"on_each_member's_sign": {"agree": 3, "disagree": 0}, "on_each_pair's_order": {"agree": 3, "disagree": 0}, "mean_difference": -0.17, "mean_absolute_difference_as_percent_of_the_mean_size": 21.8, "mean_absolute_difference_in_changes_between_members_as_percent_of_their_mean_size": 9.7}, "PBEsol against r²SCAN+rVV10": {"on_each_member's_sign": {"agree": 3, "disagree": 0}, "on_each_pair's_order": {"agree": 3, "disagree": 0}, "mean_difference": -0.204, "mean_absolute_difference_as_percent_of_the_mean_size": 26.2, "mean_absolute_difference_in_changes_between_members_as_percent_of_their_mean_size": 12.4}, "LDA against r²SCAN+rVV10": {"on_each_member's_sign": {"agree": 3, "disagree": 0}, "on_each_pair's_order": {"agree": 3, "disagree": 0}, "mean_difference": -0.0957, "mean_absolute_difference_as_percent_of_the_mean_size": 12.3, "mean_absolute_difference_in_changes_between_members_as_percent_of_their_mean_size": 4.7}, "one-shot HSE06 against r²SCAN+rVV10": {"on_each_member's_sign": {"agree": 3, "disagree": 0}, "on_each_pair's_order": {"agree": 3, "disagree": 0}, "mean_difference": -0.234, "mean_absolute_difference_as_percent_of_the_mean_size": 30.0, "mean_absolute_difference_in_changes_between_members_as_percent_of_their_mean_size": 15.6}}}, {"quantity": "the film's energy over the compound's usual crystal, against free HCl at 0 K, in meV per cation", "methods_and_checks": ["Single points, in VASP unless another code is named, on r²SCAN+rVV10 structures that the learned potential PET-MAD searched, at 0 K with static nuclei. One-shot HSE06 is HSE06's energy and levels on r²SCAN+rVV10's orbitals, without self-consistency. It hasn't been checked against measurements. A search with twice the effort, from another seed, found a lower form, by over 0.02 J/m², in 3 of 34 films with an ending or moved ions that keep their phase. The largest gain was 0.09 J/m², or 8% of their mean surface energy. The records give the forms so found, but a film with no such start may have missed as much."], "members": [{"member": "monoclinic (P2₁/c), (-111)", "r²SCAN+rVV10": 172.8, "r²SCAN": 131.8, "PBEsol": 123.2, "LDA": 144.8, "one-shot HSE06": 118.3}, {"member": "monoclinic (P2₁/c), (111)", "r²SCAN+rVV10": 296.4, "r²SCAN": 242.0, "PBEsol": 228.1, "LDA": 266.0, "one-shot HSE06": 219.1}, {"member": "polar orthorhombic (Pca2₁), (111)", "note": "Its faces have over 11 μC/cm² of uncancelled charge.", "r²SCAN+rVV10": 310.5, "r²SCAN": 273.4, "PBEsol": 260.2, "LDA": 278.6, "one-shot HSE06": 260.3}, {"member": "tetragonal (P4₂/nmc), (101)", "note": "The bare film that its change counts from is only metastable, 0.03 J/m² over one that has left the phase, in r²SCAN+rVV10.", "r²SCAN+rVV10": 303.9, "r²SCAN": 271.7, "PBEsol": 257.0, "LDA": 269.5, "one-shot HSE06": 264.3}], "agreement": {"margin": 3.0, "all methods": {"on_each_member's_sign": {"agree": 4, "disagree": 0}, "on_each_pair's_order": {"agree": 5, "disagree": 1}}, "r²SCAN against r²SCAN+rVV10": {"on_each_member's_sign": {"agree": 4, "disagree": 0}, "on_each_pair's_order": {"agree": 5, "disagree": 0, "too_close_to_tell": 1}, "mean_difference": -41.2, "mean_absolute_difference_as_percent_of_the_mean_size": 15.2, "mean_absolute_difference_in_changes_between_members_as_percent_of_their_mean_size": 16.8}, "PBEsol against r²SCAN+rVV10": {"on_each_member's_sign": {"agree": 4, "disagree": 0}, "on_each_pair's_order": {"agree": 6, "disagree": 0}, "mean_difference": -53.8, "mean_absolute_difference_as_percent_of_the_mean_size": 19.9, "mean_absolute_difference_in_changes_between_members_as_percent_of_their_mean_size": 15.4}, "LDA against r²SCAN+rVV10": {"on_each_member's_sign": {"agree": 4, "disagree": 0}, "on_each_pair's_order": {"agree": 6, "disagree": 0}, "mean_difference": -31.2, "mean_absolute_difference_as_percent_of_the_mean_size": 11.5, "mean_absolute_difference_in_changes_between_members_as_percent_of_their_mean_size": 4.9}, "one-shot HSE06 against r²SCAN+rVV10": {"on_each_member's_sign": {"agree": 4, "disagree": 0}, "on_each_pair's_order": {"agree": 5, "disagree": 1}, "mean_difference": -55.4, "mean_absolute_difference_as_percent_of_the_mean_size": 20.5, "mean_absolute_difference_in_changes_between_members_as_percent_of_their_mean_size": 27.9}}}, {"quantity": "the film's gap, in eV", "methods_and_checks": ["Single points, in VASP unless another code is named, on r²SCAN+rVV10 structures that the learned potential PET-MAD searched, at 0 K with static nuclei. One-shot HSE06 is HSE06's energy and levels on r²SCAN+rVV10's orbitals, without self-consistency. The crystals' ionisation energies in HSE06, one-shot or self-consistent, against 9 from photoemission on oxides and GaN: 7% off on average (our mark is 10%), and 3 are too large in size; the changes between them are 71% off (mark 50%), and 24 of 27 go the right way. This missed our marks. A search with twice the effort, from another seed, found a lower form, by over 0.02 J/m², in 3 of 34 films with an ending or moved ions that keep their phase. The largest gain was 0.09 J/m², or 8% of their mean surface energy. The records give the forms so found, but a film with no such start may have missed as much. With hydrogen on the faces, the levels depend on which of several nearly tied arrangements is lowest. In 33 of our first 94 watered films with several forms, those within 0.1 eV of each other differed by over 0.5 eV in the vacuum's step, and by up to 1.9 eV, or 30% of an ionisation energy. One-shot gaps are wider than self-consistent ones by 10% in TiO2, 32% in CeO2, and within 5% of them in our other compounds that had both."], "members": [{"member": "monoclinic (P2₁/c), (-111)", "r²SCAN+rVV10": 4.2, "one-shot HSE06": 5.35}, {"member": "monoclinic (P2₁/c), (111)", "r²SCAN+rVV10": 4.1, "one-shot HSE06": 5.25}, {"member": "polar orthorhombic (Pca2₁), (111)", "note": "Its faces have over 11 μC/cm² of uncancelled charge.", "r²SCAN+rVV10": 2.95, "one-shot HSE06": 4.12}, {"member": "tetragonal (P4₂/nmc), (101)", "note": "The bare film that its change counts from is only metastable, 0.03 J/m² over one that has left the phase, in r²SCAN+rVV10.", "r²SCAN+rVV10": 4.4, "one-shot HSE06": 5.57}], "agreement": {"margin": 0.05, "one-shot HSE06 against r²SCAN+rVV10": {"on_each_member's_sign": {"agree": 4, "disagree": 0}, "on_each_pair's_order": {"agree": 6, "disagree": 0}, "mean_difference": 1.16, "mean_absolute_difference_as_percent_of_the_mean_size": 29.6, "mean_absolute_difference_in_changes_between_members_as_percent_of_their_mean_size": 1.8}}}, {"quantity": "the crystal's ionisation energy through the film's faces, as their mean, in eV", "methods_and_checks": ["Single points, in VASP unless another code is named, on r²SCAN+rVV10 structures that the learned potential PET-MAD searched, at 0 K with static nuclei. One-shot HSE06 is HSE06's energy and levels on r²SCAN+rVV10's orbitals, without self-consistency. The crystals' ionisation energies in HSE06, one-shot or self-consistent, against 9 from photoemission on oxides and GaN: 7% off on average (our mark is 10%), and 3 are too large in size; the changes between them are 71% off (mark 50%), and 24 of 27 go the right way. This missed our marks. A search with twice the effort, from another seed, found a lower form, by over 0.02 J/m², in 3 of 34 films with an ending or moved ions that keep their phase. The largest gain was 0.09 J/m², or 8% of their mean surface energy. The records give the forms so found, but a film with no such start may have missed as much. With hydrogen on the faces, the levels depend on which of several nearly tied arrangements is lowest. In 33 of our first 94 watered films with several forms, those within 0.1 eV of each other differed by over 0.5 eV in the vacuum's step, and by up to 1.9 eV, or 30% of an ionisation energy. One-shot gaps are wider than self-consistent ones by 10% in TiO2, 32% in CeO2, and within 5% of them in our other compounds that had both."], "members": [{"member": "monoclinic (P2₁/c), (-111)", "r²SCAN+rVV10": 7.37, "one-shot HSE06": 8.1}, {"member": "monoclinic (P2₁/c), (111)", "r²SCAN+rVV10": 8.1, "one-shot HSE06": 8.83}, {"member": "polar orthorhombic (Pca2₁), (111)", "note": "Its faces have over 11 μC/cm² of uncancelled charge."}, {"member": "tetragonal (P4₂/nmc), (101)", "note": "The bare film that its change counts from is only metastable, 0.03 J/m² over one that has left the phase, in r²SCAN+rVV10.", "r²SCAN+rVV10": 8.14, "one-shot HSE06": 8.84}], "agreement": {"margin": 0.05, "one-shot HSE06 against r²SCAN+rVV10": {"on_each_member's_sign": {"agree": 3, "disagree": 0}, "on_each_pair's_order": {"agree": 2, "disagree": 0, "too_close_to_tell": 1}, "mean_difference": 0.72, "mean_absolute_difference_as_percent_of_the_mean_size": 9.1, "mean_absolute_difference_in_changes_between_members_as_percent_of_their_mean_size": 3.9}}}, {"quantity": "the energy of the change from the bare film, against free HCl at 0 K, in eV for each (HCl taken up)", "methods_and_checks": ["Single points, in VASP unless another code is named, on r²SCAN+rVV10 structures that the learned potential PET-MAD searched, at 0 K with static nuclei. One-shot HSE06 is HSE06's energy and levels on r²SCAN+rVV10's orbitals, without self-consistency. It hasn't been checked against measurements. A search with twice the effort, from another seed, found a lower form, by over 0.02 J/m², in 3 of 34 films with an ending or moved ions that keep their phase. The largest gain was 0.09 J/m², or 8% of their mean surface energy. The records give the forms so found, but a film with no such start may have missed as much."], "members": [{"member": "monoclinic (P2₁/c), (-111)", "r²SCAN+rVV10": -2.193, "r²SCAN": -1.965, "PBEsol": -1.86, "LDA": -2.234, "one-shot HSE06": -1.787}, {"member": "monoclinic (P2₁/c), (111)", "r²SCAN+rVV10": -2.061, "r²SCAN": -1.892, "PBEsol": -1.815, "LDA": -2.166, "one-shot HSE06": -1.765}, {"member": "polar orthorhombic (Pca2₁), (111)", "note": "Its faces have over 11 μC/cm² of uncancelled charge.", "r²SCAN+rVV10": -1.991, "r²SCAN": -1.817, "PBEsol": -1.775, "LDA": -2.152, "one-shot HSE06": -1.728}, {"member": "tetragonal (P4₂/nmc), (101)", "note": "The bare film that its change counts from is only metastable, 0.03 J/m² over one that has left the phase, in r²SCAN+rVV10.", "r²SCAN+rVV10": -2.151, "r²SCAN": -2.015, "PBEsol": -1.921, "LDA": -2.214, "one-shot HSE06": -1.936}], "agreement": {"margin": 0.03, "all methods": {"on_each_member's_sign": {"agree": 4, "disagree": 0}, "on_each_pair's_order": {"agree": 3, "disagree": 1, "too_close_to_tell": 2}}, "r²SCAN against r²SCAN+rVV10": {"on_each_member's_sign": {"agree": 4, "disagree": 0}, "on_each_pair's_order": {"agree": 5, "disagree": 1}, "mean_difference": 0.177, "mean_absolute_difference_as_percent_of_the_mean_size": 8.4, "mean_absolute_difference_in_changes_between_members_as_percent_of_their_mean_size": 40.4}, "PBEsol against r²SCAN+rVV10": {"on_each_member's_sign": {"agree": 4, "disagree": 0}, "on_each_pair's_order": {"agree": 5, "disagree": 1}, "mean_difference": 0.256, "mean_absolute_difference_as_percent_of_the_mean_size": 12.2, "mean_absolute_difference_in_changes_between_members_as_percent_of_their_mean_size": 52.7}, "LDA against r²SCAN+rVV10": {"on_each_member's_sign": {"agree": 4, "disagree": 0}, "on_each_pair's_order": {"agree": 4, "disagree": 0, "too_close_to_tell": 2}, "mean_difference": -0.0925, "mean_absolute_difference_as_percent_of_the_mean_size": 4.4, "mean_absolute_difference_in_changes_between_members_as_percent_of_their_mean_size": 57.8}, "one-shot HSE06 against r²SCAN+rVV10": {"on_each_member's_sign": {"agree": 4, "disagree": 0}, "on_each_pair's_order": {"agree": 4, "disagree": 1, "too_close_to_tell": 1}, "mean_difference": 0.295, "mean_absolute_difference_as_percent_of_the_mean_size": 14.1, "mean_absolute_difference_in_changes_between_members_as_percent_of_their_mean_size": 87.1}}}, {"quantity": "the mean surface stress, in N/m", "methods_and_checks": ["Single points, in VASP unless another code is named, on r²SCAN+rVV10 structures that the learned potential PET-MAD searched, at 0 K with static nuclei. One-shot HSE06 is HSE06's energy and levels on r²SCAN+rVV10's orbitals, without self-consistency. It hasn't been checked against measurements. A search with twice the effort, from another seed, found a lower form, by over 0.02 J/m², in 3 of 34 films with an ending or moved ions that keep their phase. The largest gain was 0.09 J/m², or 8% of their mean surface energy. The records give the forms so found, but a film with no such start may have missed as much."], "members": [{"member": "monoclinic (P2₁/c), (-111)", "r²SCAN+rVV10": 2.45}, {"member": "monoclinic (P2₁/c), (111)", "r²SCAN+rVV10": 2.48}, {"member": "polar orthorhombic (Pca2₁), (111)", "note": "Its faces have over 11 μC/cm² of uncancelled charge."}, {"member": "tetragonal (P4₂/nmc), (101)", "note": "The bare film that its change counts from is only metastable, 0.03 J/m² over one that has left the phase, in r²SCAN+rVV10.", "r²SCAN+rVV10": 3.17}]}]}